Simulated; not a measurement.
{"formula": "HfZrAl2", "space_group": "Amm2", "property": "optical response and colour of a metal", "method": {"name": "r²SCAN", "program": "dft", "known_error": "In our tests on 21 metals, its reflectance near 633 nm missed the measured one by 4 percentage points in the median, but by 19 to 28 in copper, TiN and AuAl₂, and in an earlier test by 38 in VN."}, "notes": ["The spectrum is that of independent particles, without local fields or spin–orbit coupling. The free electrons' damping isn't calculated, but taken as 0.1 eV. The transitions between bands are smeared by 0.1 eV, and their lifetimes, which would smooth peaks and dips, are left out.", "A reflectance is a flat surface's at normal incidence, and the colour is that of its mirror reflection in daylight. They and ε are means over polarisations. The film is free-standing and has that mean ε, and the sunlight is AM1.5G. The sphere is far smaller than the wavelength, and a value for a range is a mean over photon energy.", "The lowest plasmon is taken as the first energy at which ε₁ rises through zero with an ε₂ under 2, or under 5 if that zero is sharp. The strongest peak of energy loss can lie far higher. Over 8 eV ε₁ often grazes zero, so the plasmon can be many eV wide, and another zero could have counted. Its energy hasn't been tested against measurement."], "values": {"unscreened_plasma_energy_of_free_electrons_eV": 4.62, "least_unscreened_plasma_energy_over_polarisations_eV": 3.4, "polarisation_of_plasmon_and_onset": "along b", "lowest_plasmon_eV": 16.65, "interband_onset_eV": null, "reflectance_percent": {"450 nm": 45, "550 nm": 47, "633 nm": 51, "650 nm": 51}, "permittivity_at_633_nm": {"ε1": 2.5, "ε2": 17}, "interband_ε2": {"0.5 eV": 25, "0.75 eV": 25, "1 eV": 22, "1.25 eV": 18, "1.5 eV": 17, "2 eV": 16, "3 eV": 14, "5 eV": 11}, "colour_CIELAB": {"L*": 74, "a*": 2, "b*": 3, "C*": 3}, "sunlight_absorbed_by_an_opaque_piece_percent": 47, "daylight_through_a_10_nm_film_percent": 29, "width_of_hyperbolic_range_eV": 0.0, "absorption_of_a_small_sphere_in_water_um2_per_um3": {"400 to 700 nm": 15, "700 to 1350 nm": 6.2}, "mean_interband_ε2_from_800_to_2500_nm": 21}, "structure": {"cell": {"a": 4.274, "b": 3.308, "c": 10.86}, "sites": [["Hf", "2a", 0, 0, 0], ["Zr", "2b", 0.5, 0, 0.3219], ["Al", "2a", 0, 0, 0.7311], ["Al", "2b", 0.5, 0, 0.5898]], "relaxed_in": "r²SCAN", "starting_structure": "a calculated one from the Alexandria database"}, "ground_state": {"method": "r²SCAN", "program": "dft", "energy_above_hull_meV_per_atom": 33, "magnetic_order": "none"}, "notes_on_the_results": {"notes": ["The free electrons' plasma energy is 4.62 eV (3.6 along a, 6.3 along b and 3.4 along c). The plasmon is given for light polarised along b, where the crystal conducts best. That polarisation's ε₁ first rises through zero at 2.97 eV, but with an ε₂ of 11 that is too damped to count as a plasmon. The lowest zero that is sharp, or has little loss, is the plasmon at 16.65 eV.", "For light polarised along b, the ε₂ of the transitions between bands is already over 1 at 0.3 eV, the lowest energy that is looked at, so no onset is given. A clear window, in which it stays under 1 just above the plasmon, is looked for only where the plasmon lies under 5 eV.", "At 633 nm, by axis, ε is 9.3 + 23i along a, −5.5 + 15i along b and 3.8 + 13i along c. Depending on the polarisation, it reflects 51% along a, 58% along b and 43% along c, a contrast of 15 points.", "The absorption of a small sphere of it in water has no strong, clear peak between 0.5 and 5 eV, but rises to 47 μm² per μm³ by 5 eV. The sphere's plasmon needs ε₁ near −3.5 and a small ε₂.", "From 0.68 eV to 2.96 eV, ε₁ is negative for one polarisation and positive for another, and that is the widest of several such stretches. But to count as hyperbolic it has to be larger in size than ε₂ in both, and no such range is 0.05 eV wide. Within that stretch it comes nearest at 1.35 eV, where ε is 9.8 + 17i along a, −9.9 + 17i along b and 3.0 + 20i along c."]}, "run_times": {"this_property": ["r²SCAN single point with independent-particle optics (4 atoms, 756 k-points, 378-point k-mesh for the optics, 56 bands, k·p interpolation between the k-points): 34 s on 4 vCPUs (AMD EPYC)."]}}